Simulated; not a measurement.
{"formula": "Mg2Ga2Te2S3", "space_group": "P-3m1", "property": "lattice thermal conductivity", "of": {"temperature_K": 600}, "method": {"name": "the phonons' Boltzmann equation with three-phonon, four-phonon and isotope scattering, and wave-like tunnelling between branches, on forces from r²SCAN+rVV10", "program": "The DFT code, phono3py 4.13 and FourPhonon 1.3, with our own scripts for the force constants", "known_error": "In our tests near 300 K, some in PBEsol, crystals that were too anharmonic for this method or had imaginary modes came out at 0.3 to 4 times the measured value."}, "notes": ["The crystal is taken as perfectly ordered, and any mixing of its elements on one kind of site, as in a solid solution, would usually lower the conductivity, and greatly if their masses differ widely.", "An element's sites are numbered in the order in which the structure lists them.", "Wavevectors q are in the reciprocal axes of the conventional cell.", "The values leave out spin–orbit coupling.", "The remaining notes are on the crystal's structure and ground state.", "The gap in r²SCAN+rVV10 is typically 20 to 30% too narrow, by our tests.", "With spin–orbit coupling a gap in r²SCAN+rVV10 is usually too narrow, so it needn't be nearer the real one than the gap without."], "caution": "Some of these results are doubtful; see the notes after them.", "structure": {"cell": {"a": 3.939, "c": 16.008}, "sites": [["Mg", "2d", "1/3", "2/3", 0.0922], ["Ga", "2d", "1/3", "2/3", 0.6932], ["Te", "2d", "1/3", "2/3", 0.3878], ["S", "1a", 0, 0, 0], ["S", "2d", "1/3", "2/3", 0.83]], "relaxed_in": "r²SCAN+rVV10", "starting_structure": "a calculated one, made by putting other elements into a structure from the Materials Project or the Crystallography Open Database and relaxing it with the learned potential PET-OMat"}, "values": {"conductivity_W_per_m_K": null}, "ground_state": {"method": "r²SCAN+rVV10", "program": "dft", "energy_above_hull_meV_per_atom": 22, "magnetic_order": "none"}, "notes_on_the_results": {"notes": ["The conductivity isn't settled, since at 600 K the calculated widths of its phonons are on average 8.3% of their frequencies, and we trust this perturbation theory only up to 8%. The fitted force constants give no imaginary phonon.", "The solution itself came to 1.85 W/(m K), as a mean over directions. That and the figures below may be far off, and count as no values. In our tests, crystals that were too anharmonic mostly came out at 0.4 to 0.9 times their measured conductivities, but CuI at 4 times. The force constants were fitted to the forces in 100 randomly displaced supercells, with Born charges found by perturbation theory with r²SCAN.", "By direction, the solution came to 2.52 W/(m K) in the plane of a and b, and 0.52 along c. The lowest isn't settled, since much of it is tunnelling between modes, which this method overestimates across weakly bound layers or chains.", "The heat capacity is 1.70 MJ/(m³ K). In displacements as large as classical thermal motion's, the cubic forces are 28% of the harmonic ones. The strongest bonds set that figure, which says little of a loosely held atom. Over all the modes, most of which carry little heat, the phonons' widths are on average 8.3% of their frequencies. Four-phonon collisions make 17% of the scattering of those that carry the heat.", "Half of the heat is carried by phonons below 56 cm⁻¹, and nine tenths below 106, in a spectrum that reaches 445 and whose widest gap runs from 331 to 402. Half is carried by free paths of over 13 nm, in modes that hold 1.8% of the heat capacity. Half is carried by phonons that are faster than 2.1 km/s, and half by those that live longer than 6.8 ps. These medians follow whichever modes still carry the heat, so more scattering can raise them.", "By frequency, in steps of 20 cm⁻¹ from zero, the shares of the heat are 10, 22, 22, 28, 7, 2, 2 and 1%, with 5% above 160. By branch, counted from the lowest at each wavevector, the first 6 carry 12, 19, 18, 16, 10 and 10%, and the other 21 together 14%.", "These are the 8 modes with the largest shares of the heat on this mesh of 867 wavevectors, each with its number of equivalent wavevectors, its frequency, speed and lifetime, and their joint share: branch 3 at q = (1/17, 0, 0), ×6, 27 cm⁻¹, 4.5 km/s, 18 ps, 4.8%; branch 1 at q = (1/17, 0, 0), ×6, 11 cm⁻¹, 2.1 km/s, 42 ps, 2.7%; branch 2 at q = (1/17, 0, 0), ×6, 16 cm⁻¹, 2.6 km/s, 25 ps, 2.2%; branch 4 at q = (0, 1/17, 1/3), ×6, 30 cm⁻¹, 3.6 km/s, 11 ps, 2.1%; branch 2 at q = (1/17, 1/17, 1/3), ×12, 31 cm⁻¹, 2.7 km/s, 12 ps, 2.0%; branch 6 at q = (2/17, 1/17, 0), ×12, 65 cm⁻¹, 3.0 km/s, 9.8 ps, 1.7%; branch 2 at q = (0, 1/17, 1/3), ×6, 21 cm⁻¹, 2.2 km/s, 23 ps, 1.7%; branch 4 at q = (1/17, 1/17, 0), ×6, 46 cm⁻¹, 3.7 km/s, 11 ps, 1.7%. The modes nearest Γ also stand for the longer waves that the mesh misses, so their shares, and those of the lowest frequencies, depend on the mesh. The four-phonon rates are sampled at random, so the lifetime and share of a mode that is scattered mostly that way can be far off.", "It would be 20% higher without four-phonon scattering, 1% higher with one isotope of each element, and 2% lower by relaxation times, which treat every collision as resisting the flow. Tunnelling between modes gives 13% of it, or 0.24 W/(m K), which is left out of the shares of the heat above. Our own correction for the longest sound waves, which phono3py's mesh samples poorly, gives 7% of the conductivity. In grains of 100 nm, whose walls scatter every phonon, it is 1.56 W/(m K), or 84% as much. That includes 0.24 W/(m K) of tunnelling, which was calculated again with the walls' scattering added to the modes' widths. Of the heat in those grains, tunnelling aside, half is carried below 61 cm⁻¹ and nine tenths below 121, and the lowest three branches carry 46%. Tunnelling isn't calculated again for the mean values without four-phonon scattering and with one isotope of each element, but is held at 0.24 W/(m K).", "By the fitted force constants, the lowest optical mode at Γ is 30 cm⁻¹, moving the atoms mostly perpendicular to c, with 63% of its kinetic energy on Te and 35% on Ga; and the lowest mode of the waves that double the cell, at A, is 15 cm⁻¹, moving the atoms mostly perpendicular to c, with 44% of its kinetic energy on Te, 25% on Ga, 20% on S (14% on S2) and 11% on Mg. Under 40 cm⁻¹ the fit can be off by tens of cm⁻¹, and can hide a weak instability. A mode can be low because its atoms are heavy, so these shares needn't show which atom is held most loosely.", "At 600 K its phonons are strongly damped. Heat then also shifts their frequencies, which is left out, and can change the value by a third or more.", "A separate calculation of its harmonic spectrum, by frozen waves, found no imaginary mode at its own wavevectors."]}, "run_times": {"this_property": ["Drawing of randomly displaced supercells: 1 s on 4 vCPUs (AMD EPYC).", "r²SCAN+rVV10 single point, 86 runs: from 6 s (45 atoms, 5 k-points) to 24 s (45 atoms, 24 k-points) on 16 vCPUs (AMD EPYC), summing to 14 min.", "r²SCAN+rVV10 single point, 18 runs (27 atoms): from 12 s to 18 s (both of those: 9 k-points) on 4 vCPUs (AMD EPYC), summing to 4.5 min.", "r²SCAN DFPT permittivity and Born charges with their ground state (9 atoms, 98 k-points, 363-point k-mesh for the density and further k-points of its own for the field's response): 2.1 min on 4 vCPUs (AMD EPYC).", "phono3py and FourPhonon, phonon Boltzmann transport with three-phonon scattering and randomly sampled four-phonon processes, after a fit of force constants to given forces (9 atoms, 867 three-phonon q-points): 2.9 min on 16 vCPUs (AMD EPYC).", "Together these used 4.8 vCPU-hours."]}}